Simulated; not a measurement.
{"series": "CCHC* → CHC* + C* on Rh(111)", "what_changes": "the layer that covers the face", "about": "These values are gathered from the members' own records, and the series may have further members that aren't given here. A pair of members is compared in the methods that have both. The methods disagree on it if two put it in opposite orders, each by more than any stated margin, and it's otherwise too close to tell if one is within that margin. Signs are counted likewise. A percentage is null where the mean size is within the margin. Agreement between methods doesn't show that they're right.", "quantities": [{"quantity": "the top above the reactants, in eV", "methods_and_checks": ["Plane-wave PAW DFT. rev-vdW-DF2 made the structures and vibrations, from starts that learned potentials proposed, and r²SCAN+rVV10, optB88-vdW and RPBE are single points on those structures. optB88-vdW is close kin to rev-vdW-DF2, so their agreement shows little. RPBE has no dispersion, so it binds large fragments too weakly, to the slab and to each other. A star marks what is adsorbed. Energies are electronic, with no zero-point energy unless they say so. PET-MAD ran with D3 dispersion. A covered cell keeps its whole layer, and no barrier to getting through that is counted. Against 15 barriers of small molecules on Ru, Rh, Ir and NiAl, derived from measurements (three are those of functionals that match molecular beams, one of them RPBE), the mean absolute error was 0.41 eV (46% of the mean size) in rev-vdW-DF2, 0.50 (55%) in r²SCAN+rVV10, 0.35 (39%) in optB88-vdW and 0.16 (18%) in RPBE. On average rev-vdW-DF2 put the 7 from the gas 0.56 eV (77%) too low, the 5 splittings on the surface 0.29 eV (31%) too low and the 3 recombinations 0.28 eV (22%) too high. In rev-vdW-DF2, 29 differences between them of over 0.2 eV (0.87 on average) were 58% off, and 86% had the right sign. So rev-vdW-DF2 missed our pass mark (0.2 eV and 25%, with differences under 50% off and 85% right in sign). RPBE met it. Trends between faces are barely tested. No measured case had a halogen, a precursor or a large ligand, or was on Mo or a silicide. That check is of clean faces. Among spectators only two values were checked, water's binding among O on Ru and CO's barrier to burning among O on Rh (with 0.44 of a layer, against the measured 0.5), and the mean absolute error was 0.18 eV (20% of the mean size) in rev-vdW-DF2, 0.33 (37%) in r²SCAN+rVV10, 0.18 (21%) in optB88-vdW and 0.27 (30%) in RPBE. These are too few for a pass."], "members": [{"member": "none", "rev-vdW-DF2": 1.13, "r²SCAN+rVV10": 1.13, "optB88-vdW": 1.13, "RPBE": 1.18}, {"member": "C*, 4 in the cell, or 4.0 a nm²", "note": "Its own record lists doubts. ", "rev-vdW-DF2": 1.44, "r²SCAN+rVV10": 1.47, "optB88-vdW": 1.44, "RPBE": 1.49}, {"member": "CO*, 4 in the cell, or 4.0 a nm²", "rev-vdW-DF2": 1.22, "r²SCAN+rVV10": 1.25, "optB88-vdW": 1.27, "RPBE": 1.36}, {"member": "N*, 6 in the cell, or 6.0 a nm²", "note": "Its own record lists doubts. ", "rev-vdW-DF2": 1.59, "r²SCAN+rVV10": 1.6, "optB88-vdW": 1.55, "RPBE": 1.58}, {"member": "O*, 14 in the cell, or 13.9 a nm²", "note": "Its own record lists doubts. ", "rev-vdW-DF2": 2.24, "r²SCAN+rVV10": 2.46, "optB88-vdW": 2.03, "RPBE": 1.92}], "agreement": {"margin": 0.05, "all methods but RPBE": {"on_each_member's_sign": {"agree": 5, "disagree": 0}, "on_each_pair's_order": {"agree": 10, "disagree": 0}}, "all methods": {"on_each_member's_sign": {"agree": 5, "disagree": 0}, "on_each_pair's_order": {"agree": 10, "disagree": 0}}, "r²SCAN+rVV10 against rev-vdW-DF2": {"on_each_member's_sign": {"agree": 5, "disagree": 0}, "on_each_pair's_order": {"agree": 10, "disagree": 0}, "mean_difference": 0.058, "mean_absolute_difference_as_percent_of_the_mean_size": 3.8, "mean_absolute_difference_in_changes_between_members_as_percent_of_their_mean_size": 17.8}, "optB88-vdW against rev-vdW-DF2": {"on_each_member's_sign": {"agree": 5, "disagree": 0}, "on_each_pair's_order": {"agree": 10, "disagree": 0}, "mean_difference": -0.04, "mean_absolute_difference_as_percent_of_the_mean_size": 3.9, "mean_absolute_difference_in_changes_between_members_as_percent_of_their_mean_size": 21.6}, "RPBE against rev-vdW-DF2": {"on_each_member's_sign": {"agree": 5, "disagree": 0}, "on_each_pair's_order": {"agree": 10, "disagree": 0}, "mean_difference": -0.018, "mean_absolute_difference_as_percent_of_the_mean_size": 7.5, "mean_absolute_difference_in_changes_between_members_as_percent_of_their_mean_size": 37.8}}}]}